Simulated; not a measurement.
{"formula": "SrZn4Sn3", "space_group": "P4/mmm", "property": "Bader charges", "method": {"name": "r²SCAN, with Bader's analysis of the density", "program": "our DFT code", "known_error": "In our tests on over 100 crystals, our DFT code's and VASP's mean charges of an element differed by 0.01 e in the median, and by about 0.3 e at most, in perchlorates, where our DFT code's match a calculation with all the electrons."}, "notes": ["Sites are numbered by element in the order of the structure's list, and are given only where an element's atoms differ by 0.05 e or more.", "A Bader charge is not an oxidation state: in a salt it's usually smaller, and in an alloy it also counts how the atoms share the space.", "Our own script averages the atoms' charges, and gives any maximum of the density on a bond between two like atoms of a non-metal or metalloid to those atoms.", "Electrons between the atoms, as in an electride, count as an atom's unless the density has a maximum there.", "The values leave out spin–orbit coupling.", "The remaining notes are on the crystal's structure and ground state.", "r²SCAN puts grey tin, the reference for Sn, about 0.1 eV per atom too far below white tin, the metal (against the real difference in Mehl et al., arXiv:2010.07168). So a metal's formation energy can be about 0.1 eV too high for each Sn atom, as our fit to measured intermetallics also finds, with a wide scatter. That changes its energy above the hull only where elemental Sn is a competing phase."], "values": {"mean_charges_e": {"Sr": 1.43, "Zn": 0.0, "Sn": -0.48}, "charges_of_unlike_sites_e": {"Sn1": -0.31, "Sn2": -0.56}, "mean_basin_volumes_Å3": {"Sr": 21.4, "Zn": 19.1, "Sn": 29.9}}, "structure": {"cell": {"a": 4.814, "c": 8.091}, "sites": [["Sr", "1a", 0, 0, 0], ["Zn", "4i", 0, 0.5, 0.3311], ["Sn", "1b", 0, 0, 0.5], ["Sn", "2h", 0.5, 0.5, 0.1747]], "relaxed_in": "r²SCAN", "starting_structure": "a guess, made by putting other elements into a known structure and scaling its cell"}, "ground_state": {"method": "r²SCAN", "program": "our DFT code", "energy_above_hull_meV_per_atom": 86, "magnetic_order": "none"}, "run_times": {"this_property": ["Our DFT code, r²SCAN single point with Bader charges (8 atoms, 486 k-points): 21 s on 4 vCPUs (AMD EPYC)."]}}